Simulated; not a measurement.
{"formula": "YCuO3", "space_group": "Pnma", "property": "dielectric response", "method": {"name": "r²SCAN perturbation theory, at 0 K", "program": "dft", "known_error": "In our tests against measurements, in r²SCAN, electronic permittivities over 5, in transition metals' compounds, were typically 16% too high (12 crystals), and static ones under 20 in those compounds were 13% off (10, mostly measured at room temperature)."}, "notes": ["In our tests on crystals that have gaps under 1.5 eV and no Pb or Bi, the electronic permittivity was up to 40% off.", "Our six compounds of Cu had electronic permittivities 15 to 38% too high.", "The indices and the reflectance, at normal incidence, hold well below the gap and above the vibrations, and the polarisability is by Clausius and Mossotti's relation. A single permittivity is a mean over directions, and the single index and the reflectance follow from the mean electronic permittivity. The principal indices are listed lowest first, and the birefringence is their spread.", "Tensors have x along a and y in the plane of a and b, and a Born tensor is that of the atom at its site's listed position, with a row for each direction of the field. An element's sites are numbered in the structure's order.", "The listed frequencies are harmonic, at Γ and transverse, with each degenerate set given once. Stability away from Γ wasn't calculated."], "caution": "Some of these results are doubtful; see the notes after them.", "structure": {"cell": {"a": 6.22, "b": 6.959, "c": 5.199}, "sites": [["Y", "4c", 0.1039, 0.25, 0.4757], ["Cu", "4a", 0, 0, 0], ["O", "4c", 0.4555, 0.25, 0.6192], ["O", "8d", 0.155, 0.5495, 0.7074]], "relaxed_in": "r²SCAN", "starting_structure": "a calculated one from the Materials Project"}, "values": {"static_permittivity": 16.9, "electronic_permittivity": 9.39, "ionic_permittivity": 7.49, "refractive_index": 3.07, "principal_refractive_indices": [2.901, 3.0, 3.282], "birefringence": 0.381, "reflectance_below_the_gap": 0.258, "electronic_polarisability_Å3_per_formula_unit": 9.9, "static_permittivity_tensor": [[14.1, 0, 0], [0, 17.4, 0], [0, 0, 19.2]], "electronic_permittivity_tensor": [[8.42, 0, 0], [0, 10.8, 0], [0, 0, 9.0]], "born_charges_e": [{"site": "Y", "mean": 3.82, "tensor": [[3.65, 0, -0.27], [0, 3.6, 0], [1.17, 0, 4.19]]}, {"site": "Cu", "mean": 1.92, "tensor": [[1.29, -0.43, -0.24], [-0.55, 2.31, -1.1], [-0.14, 0.23, 2.15]]}, {"site": "O1", "mean": -1.7, "tensor": [[-1.45, 0, 0.42], [0, -2.53, 0], [-0.07, 0, -1.13]]}, {"site": "O2", "mean": -2.02, "tensor": [[-1.75, 0.07, 0.45], [0.25, -1.69, -0.07], [-0.31, 0.14, -2.61]]}], "infrared_active_frequencies_cm-1": [100, 133, 173, 194, 194, 203, 214, 234, 246, 280, 299, 320, 330, 345, 403, 405, 436, 499, 508, 542, 545, 589, 611, 615, 638], "permittivity_that_each_adds": [0.1, 0.0, 0.19, 0.01, 0.82, 1.9, 0.18, 0.0, 0.37, 0.3, 0.0, 0.08, 0.29, 0.9, 0.53, 0.82, 0.17, 0.09, 0.0, 0.08, 0.0, 0.02, 0.26, 0.1, 0.28], "other_optical_frequencies_cm-1": [95, 145, 149, 164, 180, 193, 199, 210, 220, 229, 304, 317, 321, 333, 339, 342, 356, 359, 367, 374, 389, 407, 484, 499, 505, 521, 536, 579, 592, 600, 613, 630], "highest_polar_longitudinal_frequency_cm-1": 667}, "ground_state": {"method": "r²SCAN", "program": "dft", "energy_above_hull_meV_per_atom": 31, "magnetic_order": "none"}, "notes_on_the_results": {"notes": ["The k-mesh may be coarse for the vibrations. It wasn't refined further, since a small error in their forces would change the static permittivity by under 4%.", "The least direct gap is only 0.57 eV in r²SCAN, whose gaps are usually too narrow, so the electronic permittivity and the figures that grow with it may be too large. In our tests r²SCAN's ε∞ was 7% above measurement in GaAs, but 29% in Cu₂O, whose band edge has d states.", "Of the 7.49 that the ions add to the mean permittivity, 1.90 comes from the vibration at 203 cm⁻¹ (kinetic energy 47% Y, 29% Cu and 24% O), 0.90 from that at 345 cm⁻¹ (87% O) and 0.82 from that at 194 cm⁻¹ (44% Y, 35% Cu and 20% O). The lowest vibration that adds 0.1 or more is at 100 cm⁻¹ (49% Y, 38% Cu and 13% O), and adds 0.10. The polar vibrations' mean frequency, weighted by what each adds and taken over inverse squares, is 248 cm⁻¹.", "The lowest optical vibration's kinetic energy is 51% Y and 42% Cu, and the highest one's 83% O and 17% Cu.", "The structure's symmetry forbids piezoelectricity.", "The remaining notes are on the crystal's structure and ground state.", "Another structure of this formula, one from Alexandria in space group Pbcm, lies 23 meV per atom below the crystal.", "In r²SCAN, a gap as narrow as this crystal's is often half the real one, or less."]}, "run_times": {"this_property": ["r²SCAN DFPT Γ-point phonons, permittivity and Born charges with their ground state (20 atoms, 180 k-points, further k-points of its own for the field's response): 7.2 min on 16 vCPUs (Intel Xeon)."]}}